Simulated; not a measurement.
{"formula": "VNi12Al3", "space_group": "P4/mmm", "property": "magnetic ground state among collinear orders", "method": {"name": "r²SCAN", "program": "dft", "known_error": "On metals of V to Ni other than oxides and halides in our tests, it told rightly whether a magnet has a net moment or is an antiferromagnet in 82 of 96, made strong magnets' net moments 14% too large on average, and gave moments to 13 of 22 that have no magnetic order. Its competing phases and elements may have used any of our builds. Put on one zero, their energies agreed within 0.13 meV per atom in nine of ten, but about one magnetic run in fifty ended in another state."}, "notes": ["The moments are spins alone, and a site's is that within a sphere whose radius is about 0.4 of its atom's shortest bond.", "A label such as Ni2 counts that element's sites, in the structure's order.", "Moments that are too large can reverse the polarisation's sign, as they do in iron.", "In our tests r²SCAN made most magnetic metals' net moments too large, a few by over half. A weak moment can be several times too large, and even a large one may not be real."], "caution": "Some of these results are doubtful; see the notes after them.", "values": {"magnetic_order": "ferromagnetic", "kind_of_order_is_decided_in_this_method": false, "net_moment_μB_per_formula_unit": 1.8, "magnetisation_T": 0.12, "site_moments_μB": {"V": -0.12, "Ni2": 0.4, "Ni3": 0.18, "Ni4": 0.06, "Ni5": 0.32, "Al1": -0.03}, "spin_polarisation_at_fermi_level_percent": -66, "list_of_orders": [{"order": "parallel spins", "energy_meV_per_magnetic_atom": 0}, {"order": "spins opposed in all of the Ni3–Ni3 pairs at 6.99 Å", "energy_meV_per_magnetic_atom": 0.4}, {"order": "no moments", "energy_meV_per_magnetic_atom": 23}]}, "structure": {"cell": {"a": 3.524, "c": 14.059}, "sites": [["V", "1a", 0, 0, 0], ["Ni", "1c", 0.5, 0.5, 0], ["Ni", "1d", 0.5, 0.5, 0.5], ["Ni", "2h", 0.5, 0.5, 0.2487], ["Ni", "4i", 0, 0.5, 0.1221], ["Ni", "4i", 0, 0.5, 0.3749], ["Al", "1b", 0, 0, 0.5], ["Al", "2g", 0, 0, 0.251]], "relaxed_in": "r²SCAN", "starting_structure": "a calculated one from the Alexandria database"}, "ground_state": {"method": "r²SCAN", "program": "dft", "energy_above_hull_meV_per_atom": 1}, "notes_on_the_results": {"notes": ["By their coarse meshes of k-points, the list's energies can be several meV off.", "The polarisation is averaged over about 0.1 eV, and is negative since it favours the minority spin.", "The magnetic order is undecided, since the lowest states are too close to rank with confidence. One of them has opposed spins and no net moment, and the values are for another. DFT often gives a metal weak moments that the real one lacks, so this one's may not be real.", "This is the lowest state found from 39 collinear starts. The list's distances and energies, per magnetic atom, are from rougher runs with fewer k-points, on the structure relaxed from parallel spins. With the full k-points, and relaxed only where that promised a gain, the best other state lies 0.7 meV per magnetic atom higher. The atoms that count as magnetic here are 5/12 of the Ni."]}}